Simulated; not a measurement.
{"formula": "C13H13N3O3", "space_group": "P-1", "property": "Bader charges", "method": {"name": "r²SCAN+rVV10, with Bader's analysis of the density", "program": "our DFT code", "known_error": "In our tests on over 100 crystals, our DFT code's and VASP's mean charges of an element differed by 0.01 e in the median, and by about 0.3 e at most, in perchlorates, where our DFT code's match a calculation with all the electrons."}, "notes": ["Sites are numbered by element in the order of the structure's list, and are given only where an element's atoms differ by 0.05 e or more.", "A Bader charge is not an oxidation state: in a salt it's usually smaller, and in an alloy it also counts how the atoms share the space.", "Our own script averages the atoms' charges, and gives any maximum of the density on a bond between two like atoms of a non-metal or metalloid to those atoms."], "caution": "The crystal's structure or ground state is in some doubt; see the notes after the results.", "structure": {"cell": {"a": 7.871, "b": 8.094, "c": 10.227, "alpha": 67.89, "beta": 75.48, "gamma": 76.19}, "sites": [["C", "2i", 0.0053, 0.3249, 0.1635], ["C", "2i", 0.1318, 0.7812, 0.8035], ["C", "2i", 0.1568, 0.5181, 0.147], ["C", "2i", 0.2285, 0.1549, 0.0119], ["C", "2i", 0.2484, 0.1509, 0.4342], ["C", "2i", 0.2559, 0.4453, 0.5138], ["C", "2i", 0.2542, 0.0016, 0.3962], ["C", "2i", 0.2692, 0.4101, 0.0727], ["C", "2i", 0.2985, 0.729, 0.7412], ["C", "2i", 0.3955, 0.2397, 0.3873], ["C", "2i", 0.4058, 0.9382, 0.3128], ["C", "2i", 0.4484, 0.9737, 0.733], ["C", "2i", 0.4489, 0.8223, 0.6978], ["H", "2i", 0.0944, 0.9054, 0.8287], ["H", "2i", 0.1306, 0.1974, 0.5006], ["H", "2i", 0.1345, 0.489, 0.4683], ["H", "2i", 0.1392, 0.9335, 0.4325], ["H", "2i", 0.1559, 0.1955, 0.9237], ["H", "2i", 0.2046, 0.0225, 0.0878], ["H", "2i", 0.2344, 0.3393, 0.618], ["H", "2i", 0.2922, 0.5595, 0.5259], ["H", "2i", 0.3224, 0.6035, 0.7193], ["H", "2i", 0.33, 0.0216, 0.798], ["H", "2i", 0.3702, 0.1504, 0.9698], ["H", "2i", 0.4038, 0.4108, 0.0145], ["H", "2i", 0.4085, 0.8223, 0.283], ["O", "2i", 0.0869, 0.7586, 0.2261], ["O", "2i", 0.3518, 0.7063, 0.1037], ["O", "2i", 0.4018, 0.3859, 0.4182], ["N", "2i", 0.0048, 0.5339, 0.7975], ["N", "2i", 0.172, 0.2887, 0.0835], ["N", "2i", 0.2004, 0.6683, 0.1607]], "relaxed_in": "r²SCAN+rVV10", "starting_structure": "a measured one from the Crystallography Open Database"}, "values": {"mean_charges_e": {"C": 0.27, "H": 0.07, "O": -0.74, "N": -0.76}, "charges_of_unlike_sites_e": {"C1": 1.0, "C2": -0.02, "C3": 0.9, "C4": 0.3, "C5": -0.02, "C6": 0.45, "C7": -0.03, "C8": 0.51, "C9": -0.01, "C10": 0.54, "C11": -0.02, "C12": -0.04, "C13": 0.02, "H1": 0.07, "H2": 0.06, "H3": 0.04, "H4": 0.05, "H5": 0.07, "H6": 0.11, "H7": 0.06, "H8": 0.06, "H9": 0.09, "H10": 0.03, "H11": 0.08, "H12": 0.18, "H13": 0.07, "O1": -0.52, "O2": -0.54, "O3": -1.17, "N1": -1.22, "N2": -1.31, "N3": 0.24}, "mean_basin_volumes_Å3": {"C": 9.5, "H": 6.3, "O": 15.7, "N": 11.1}}, "ground_state": {"method": "r²SCAN+rVV10", "program": "our DFT code", "energy_above_hull_meV_per_atom": 325, "magnetic_order": "none"}, "notes_on_the_results": {"notes": ["The remaining notes are on the crystal's structure and ground state.", "In our tests on crystals of molecules, so narrow a gap in r²SCAN+rVV10 was typically 25 to 40% narrower than HSE06's, which may itself be too narrow."]}, "run_times": {"this_property": ["Our DFT code, r²SCAN+rVV10 single point with Bader charges (64 atoms, 80 k-points): 99 s on 16 vCPUs (Intel Xeon)."]}}